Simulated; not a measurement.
{"material": "AlN with Zn on 8.33% of the cation sites and Hf on 8.33% of the cation sites, as a (0001) film at +3% biaxial strain", "wanted": "its permittivity, stiffness and piezoelectric constants", "series": ["AlN with 4 X on cation sites and 4 Hf on cation sites, in a cell of 48 formula units, as a film at +3% strain: the element X changes", "AlN with 4 Zn on cation sites and 4 X on cation sites, in a cell of 48 formula units, as a film at +3% strain: the element X changes", "AlN with 4 Zn on cation sites and 4 Hf on cation sites, in a cell of 48 formula units, as a film: the strain changes", "AlN with n Zn on cation sites and n Hf on cation sites, in a cell of 48 formula units, as a film at +3% strain: the number n changes"], "method": "Plane-wave PAW DFT in our DFT code, at 0 K, in a neutral periodic cell of 48 formula units, Al40Zn4Hf4N48, with a smooth cutoff centred at 570 eV (510 in HSE06). Structures were searched with the learned potential PET-MAD, and relaxed on the forces of r²SCAN+rVV10. The cations are in one fixed quasi-random arrangement. The film is a bulk cell with no surfaces, whose plane is held at this strain from the same composition's stress-free wurtzite phase (positive is tensile). Its height is free. Values in r²SCAN, PBEsol and LDA are each relaxed again in that functional, on its own lattice. Gaps are between the last filled and the first empty level on four k-points that include Γ, after a search for lower electronic states, and HSE06's are on the r²SCAN+rVV10 structures. Optical permittivities and Born charges are by perturbation theory, on k-points that our DFT code refines. The ions' harmonic response, the stiffness and the Berry phases are by finite differences on the k-point (¼, ¼, ¼).", "definitions": "Permittivities are relative and at fixed strain, stiffnesses are at fixed field, and piezoelectric constants are the proper ones. All are those of one domain, with no part from moving walls, hopping defects or a change of phase. Axis 3 is c, from a cation to the anion that it bonds along c, and the tensors are averaged about it. d33f = e33/C33 and e31f = e31 − e33·C13/C33 are a clamped film's, kt² = e33²/(e33² + ε₀·ε33·C33), and the sound speed is the longitudinal one at open circuit. Stiffnesses are the slopes of the stress in the strained state, and C13 is that of σ3. The effective polar frequency is that at which one vibration with all the Born charges' strength would give the ions' part of the permittivity. The shifts are means along axis 3, for a field or a strain along it, and linearity is tested only there. Coordinations are Hoppe's effective ones.", "known_errors": ["Mean errors of r²SCAN+rVV10 against measurements at room temperature, with marks that were set beforehand: undoped wurtzites' stiffness, 5% on 15 values (mark 10%); undoped wurtzites' piezoelectric constants, 17% on 6 values (mark 20%); undoped wurtzites' static permittivity, 8% on 5 values (mark 15%); AlScN's stiffness, 5% on 14 values (mark 10%) and 8% on 6 changes with doping (mark 50%); AlScN's piezoelectric constants e, 10% on 11 values (mark 20%) and 22% on 2 changes with doping (mark 50%); AlScN's piezoelectric constants d, 13% on 7 values (mark 30%); d33 in wurtzite alloys other than AlScN, 57% on 4 values (mark 30%), which misses; their gain in d33, 37% on 6 changes with doping (mark 50%); AlN alloys' coupling, 36% on 7 values (mark 30%) and 65% on 2 changes with doping (mark 50%), which misses; AlN alloys' sound speed, 6% on 5 values (mark 7%) and 20% on 3 changes with doping (mark 50%); AlN alloys' static permittivity, 19% on 8 values (mark 20%); wurtzites' optical permittivity, 12% on 11 values (mark 10%) and 37% on 5 changes with doping (mark 50%), which misses.", "For AlN and its alloys alone, the sizes were off by these amounts: static permittivity −35 to +15% (9 values); constants e −13 to +24% (14 values); constants d −22 to +28% (9 values); coupling −4 to +94% (7 values); stiffness −16 to +14% (19 values); optical permittivity −6 to −3% (3 values).", "Most alloys' measured values are films' or resonators', and laboratories differ by up to about half, so that error may not all be the method's. Strained films, GaN's piezoelectric constants and hosts other than AlN, GaN and ZnO weren't checked against measurements.", "Against denser k-meshes, in three alloys, the semilocal permittivities, stiffnesses and e33 moved by 0.2% at most, and the shears' e by under 2%.", "In 8 polar cells VASP, along our DFT code's patterns of shifts, differed on average by 12.6% in the ions' part of ε33, 1.2% in e33 and 0.3% in C33.", "In 12 nitride alloys, the standard deviation between two or three quasi-random arrangements was 0 to 8% in e33, 1 to 12% in d33f and 0 to 5% in ε33."], "phases": {"wurtzite": {"static_permittivity_33": {"r²SCAN+rVV10": 12.35, "r²SCAN": 12.35, "PBEsol": 13.44, "LDA": 13.08}, "static_permittivity_11": {"r²SCAN+rVV10": 9.15, "r²SCAN": 9.2, "PBEsol": 9.69, "LDA": 9.44}, "optical_permittivity_33": {"r²SCAN+rVV10": 4.93, "r²SCAN": 4.91, "PBEsol": 5.42, "LDA": 5.31}, "optical_permittivity_11": {"r²SCAN+rVV10": 4.68, "r²SCAN": 4.67, "PBEsol": 5.1, "LDA": 5.01}, "e33_C_per_m2": {"r²SCAN+rVV10": 2.53, "r²SCAN": 2.44, "PBEsol": 2.7, "LDA": 2.8}, "e31_C_per_m2": {"r²SCAN+rVV10": -0.48, "r²SCAN": -0.45, "PBEsol": -0.54, "LDA": -0.57}, "e15_C_per_m2": {"r²SCAN+rVV10": -0.11, "r²SCAN": -0.1, "PBEsol": -0.14, "LDA": -0.16}, "d33f_pm_per_V": {"r²SCAN+rVV10": 10.58, "r²SCAN": 10.12, "PBEsol": 12.71, "LDA": 12.64}, "e31f_C_per_m2": {"r²SCAN+rVV10": -1.68, "r²SCAN": -1.56, "PBEsol": -1.96, "LDA": -2.08}, "thickness_coupling_kt2_percent": {"r²SCAN+rVV10": 19.6, "r²SCAN": 18.4, "PBEsol": 22.4, "LDA": 23.4}, "C33_GPa": {"r²SCAN+rVV10": 239, "r²SCAN": 241, "PBEsol": 212, "LDA": 221}, "C11_GPa": {"r²SCAN+rVV10": 318, "r²SCAN": 316, "PBEsol": 299, "LDA": 314}, "C12_GPa": {"r²SCAN+rVV10": 108, "r²SCAN": 104, "PBEsol": 107, "LDA": 114}, "C13_GPa": {"r²SCAN+rVV10": 113, "r²SCAN": 110, "PBEsol": 112, "LDA": 119}, "C44_GPa": {"r²SCAN+rVV10": 119, "r²SCAN": 119, "PBEsol": 110, "LDA": 115}, "sound_speed_along_c_km_per_s": {"r²SCAN+rVV10": 8.41, "r²SCAN": 8.4, "PBEsol": 8.08, "LDA": 8.2}, "gap_eV": {"r²SCAN+rVV10": 2.86, "r²SCAN": 2.89, "PBEsol": 2.45, "LDA": 2.42, "HSE06": 3.67}, "lattice_constants_A": {"r²SCAN+rVV10": [3.256, 4.888], "r²SCAN": [3.261, 4.9], "PBEsol": [3.264, 4.882], "LDA": [3.238, 4.839]}, "what_explains_them_in_r²SCAN+rVV10": {"c_over_a": 1.501, "mean_u": 0.3961, "least_and_most_buckling_of_a_column_A": [0.27, 0.58], "volume_per_cation_site_A3": 22.44, "density_g_per_cm3": 4.203, "by_element": {"Al": {"coordination": 4.0, "bond_A": 1.92, "bader_charge_e": 2.49, "born_charge_11_33_e": [2.59, 2.79], "shift_against_N_pm_per_MV_per_cm": 0.28, "shift_against_N_pm_per_percent_of_strain": 1.3}, "Zn": {"coordination": 3.9, "bond_A": 2.069, "bader_charge_e": 1.09, "born_charge_11_33_e": [1.88, 2.03], "shift_against_N_pm_per_MV_per_cm": 0.39, "shift_against_N_pm_per_percent_of_strain": 1.23}, "Hf": {"coordination": 4.1, "bond_A": 2.065, "bader_charge_e": 2.35, "born_charge_11_33_e": [3.48, 4.38], "shift_against_N_pm_per_MV_per_cm": 0.48, "shift_against_N_pm_per_percent_of_strain": 2.1}, "N": {"coordination": 3.9, "bond_A": 1.938, "bader_charge_e": -2.37, "born_charge_11_33_e": [-2.6, -2.86]}}, "mean_stress_in_the_plane_GPa": 11.2, "effective_polar_frequency_11_33_per_cm": [590, 500], "ions'_part_of_the_permittivity_33": {"linear": 7.42, "between fields of ±1 MV/cm": 7.41}, "with_the_ions_clamped": {"e33_C_per_m2": -0.33, "C33_GPa": 392}, "ions'_part_of_e33_C_per_m2": {"linear": 2.86, "between strains of ±0.5%": 2.86}}}}, "changes": {"from": "AlN with Zn on 8.33% of the cation sites and Hf on 8.33% of the cation sites, as a (0001) film at 0% biaxial strain", "the wurtzite phase's static permittivity along c": {"r²SCAN+rVV10": 1.02, "r²SCAN": 0.94, "PBEsol": 1.24, "LDA": 1.23, "methods_agree_on_the_sign": "yes"}, "the wurtzite phase's e33, in C/m²": {"r²SCAN+rVV10": 0.77, "r²SCAN": 0.74, "PBEsol": 0.84, "LDA": 0.87, "methods_agree_on_the_sign": "yes"}, "the wurtzite phase's d33 with its plane clamped, in pm/V": {"r²SCAN+rVV10": 5.15, "r²SCAN": 4.87, "PBEsol": 6.47, "LDA": 6.43, "methods_agree_on_the_sign": "yes"}, "the wurtzite phase's thickness coupling kt², in %": {"r²SCAN+rVV10": 10.9, "r²SCAN": 10.3, "PBEsol": 12.7, "LDA": 13.1, "methods_agree_on_the_sign": "yes"}, "the wurtzite phase's C33, in GPa": {"r²SCAN+rVV10": -84, "r²SCAN": -82, "PBEsol": -85, "LDA": -90, "methods_agree_on_the_sign": "yes"}}, "r²SCAN+rVV10_structure_of_the_wurtzite_phase": {"cell_A": [[9.769, 0.0, 0.0], [0.0, 11.28, 0.0], [0.0, 0.0, 9.776]], "fractional_positions": {"Al": "0.9999 0.9997 0.9994; 0.1658 0.2466 0.9992; 0.0018 0.1615 0.2518; 0.1645 0.4082 0.2493; 0.9992 0.9989 0.5030; 0.1642 0.2452 0.5030; 0.0001 0.1656 0.7504; 0.1635 0.4121 0.7536; 0.0062 0.5034 0.9948; 0.1600 0.7560 0.9938; 0.0024 0.6728 0.2543; 0.1635 0.9248 0.2527; 0.9972 0.5004 0.5070; 0.1621 0.7583 0.5062; 0.0000 0.6684 0.7498; 0.1659 0.9206 0.7516; 0.3325 0.0007 0.9975; 0.5008 0.2474 0.9994; 0.3321 0.1665 0.2512; 0.5003 0.4030 0.2467; 0.5026 0.2432 0.5030; 0.3340 0.1637 0.7513; 0.3327 0.4924 0.9982; 0.4988 0.7570 0.9890; 0.5003 0.9289 0.2552; 0.5017 0.7584 0.5096; 0.4994 0.9211 0.7517; 0.8327 0.2428 0.9942; 0.6658 0.1594 0.2521; 0.6689 0.9985 0.5013; 0.8334 0.2455 0.5053; 0.6651 0.1645 0.7517; 0.8353 0.4158 0.7561; 0.6611 0.4976 0.9886; 0.8402 0.7543 0.9942; 0.8361 0.9235 0.2526; 0.6714 0.4979 0.5112; 0.8364 0.7530 0.5067; 0.6698 0.6691 0.7534; 0.8344 0.9190 0.7522", "Zn": "0.3317 0.0024 0.5029; 0.5008 0.4087 0.7521; 0.3311 0.6705 0.7545; 0.6670 0.9998 0.0000", "Hf": "0.3277 0.6705 0.2247; 0.3341 0.4975 0.4964; 0.8370 0.4125 0.2365; 0.6685 0.6726 0.2403", "N": "0.9996 0.0026 0.1949; 0.1620 0.2475 0.1945; 0.9980 0.1652 0.4467; 0.1519 0.4114 0.4438; 0.9991 0.0027 0.6965; 0.1648 0.2485 0.6977; 0.0002 0.1658 0.9450; 0.1657 0.4140 0.9488; 0.0134 0.5085 0.1923; 0.1522 0.7617 0.1919; 0.9993 0.6649 0.4484; 0.1539 0.9144 0.4428; 0.9996 0.4991 0.7013; 0.1556 0.7573 0.6980; 0.0009 0.6660 0.9444; 0.1649 0.9189 0.9475; 0.3312 0.0026 0.1962; 0.5023 0.2423 0.1961; 0.3318 0.1820 0.4416; 0.5165 0.4109 0.4432; 0.3310 0.0000 0.7092; 0.4998 0.2361 0.6932; 0.3321 0.1684 0.9483; 0.4972 0.4148 0.9608; 0.3325 0.4845 0.2063; 0.5007 0.7675 0.1889; 0.3332 0.6786 0.4432; 0.5106 0.9138 0.4459; 0.3210 0.4952 0.6988; 0.5106 0.7543 0.7012; 0.3301 0.6637 0.9804; 0.4893 0.9149 0.9432; 0.6692 0.9988 0.2090; 0.8344 0.2367 0.1926; 0.6705 0.1657 0.4471; 0.8346 0.4158 0.4481; 0.6698 0.0000 0.6965; 0.8346 0.2516 0.6992; 0.6664 0.1771 0.9427; 0.8364 0.4169 0.9582; 0.6560 0.4951 0.1890; 0.8459 0.7572 0.1929; 0.6682 0.6652 0.4506; 0.8356 0.9149 0.4481; 0.6796 0.5053 0.7030; 0.8344 0.7507 0.6994; 0.6681 0.6679 0.9556; 0.8455 0.9126 0.9432"}}, "run_times": ["one phase's search with PET-MAD, and its r²SCAN+rVV10 relaxations in our DFT code (96 atoms): 215 s on 4 vCPUs (AMD EPYC).", "one phase's search with PET-MAD, and its r²SCAN+rVV10 relaxations in our DFT code (96 atoms): 157 s on 8 vCPUs (AMD EPYC).", "one phase's r²SCAN+rVV10 relaxations in our DFT code as a clamped film, with starts and steps from PET-MAD (96 atoms): 363 s on 8 vCPUs (Intel Xeon).", "r²SCAN+rVV10 relaxations and responses to fields and strains, for 1 phase, in our DFT code (96 atoms): 700 s on 16 vCPUs (AMD EPYC).", "the phases relaxed again in r²SCAN, in our DFT code, with steps from PET-MAD (96 atoms): 143 s on 8 vCPUs (Intel Xeon).", "r²SCAN relaxations and responses to fields and strains, for 1 phase, in our DFT code (96 atoms): 387 s on 16 vCPUs (AMD EPYC).", "the phases relaxed again in PBEsol, in our DFT code, with steps from PET-MAD (96 atoms): 63 s on 8 vCPUs (Intel Xeon).", "PBEsol relaxations and responses to fields and strains, for 1 phase, in our DFT code (96 atoms): 273 s on 16 vCPUs (AMD EPYC).", "the phases relaxed again in LDA, in our DFT code, with steps from PET-MAD (96 atoms): 65 s on 8 vCPUs (Intel Xeon).", "LDA relaxations and responses to fields and strains, for 1 phase, in our DFT code (96 atoms): 445 s on 16 vCPUs (Intel Xeon).", "HSE06 single points in our DFT code, with a search for lower electronic states (96 atoms): 129 s on 16 vCPUs (AMD EPYC)."]}